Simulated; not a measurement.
{"formula": "WMo", "space_group": "Pm-3m", "property": "surface energy and work function", "of": {"face": "(1 0 0)", "termination": "half a plane of Mo, with W at 1.58 Å beneath it as cut"}, "method": {"name": "r²SCAN on a slab", "program": "dft", "known_error": "In our r²SCAN tests, work functions were 0.2 eV too low on average and up to 0.7 (37 faces of 16 crystals), and five elements' mean surface energies within 21% of measurement; compounds' are untested."}, "notes": ["The surface stress is rough: in our test on one face of a metal, it went from 0.8 to 1.9 N/m with the mesh and the thickness.", "The cut leaves half of one plane on each side, and a face that ends in a whole plane can have very different values.", "The cut breaks 40.1 W–Mo (2.74 Å), 30.1 Mo–Mo (3.16 Å) and 10.0 W–W (3.16 Å) bonds per nm², for the two new faces together.", "The slab is bare and stoichiometric. A learned potential (PET-OMat) chose its cut and starting positions, from which r²SCAN relaxed it. A reconstruction may have been missed, and no other thickness was tried.", "The values leave out spin–orbit coupling."], "structure": {"cell": {"a": 3.159}, "sites": [["W", "1a", 0, 0, 0], ["Mo", "1b", 0.5, 0.5, 0.5]], "relaxed_in": "r²SCAN", "starting_structure": "a calculated one from the Open Quantum Materials Database", "slab": {"atoms": 20, "thickness_A": 15.8, "surface_cell": {"a": 4.47, "b": 4.47, "gamma": 90.0}}}, "values": {"surface_energy_J_per_m2": 3.58, "work_function_eV": 2.94, "tensile_surface_stress_averaged_over_directions_N_per_m": 5.1, "outer_atoms_move_out_from_slab_middle_A": {"Mo": -0.25}}, "ground_state": {"method": "r²SCAN", "program": "dft", "energy_above_hull_meV_per_atom": 0, "magnetic_order": "none"}, "notes_on_the_results": {"notes": ["Another cut of this face gives 3.97 J/m², as the mean of its two sides."]}, "run_times": {"this_property": ["The learned potential PET-OMat, first guess at the structure, which DFT may not use (2 atoms): 6 s on 4 vCPUs (Intel Xeon).", "The learned potential PET-OMat, screening and relaxations of candidate slabs, 3 runs (at most 112 atoms): from 19 s (1 face) to 37 s (7 faces) on 16 vCPUs, summing to 76 s.", "r²SCAN relaxation in a fixed cell, 5 runs (cell with vacuum): from 41 s (10 atoms, 144 k-points, 4 steps) to 8.6 min (36 atoms, 45 k-points, 6 steps) on 16 vCPUs (AMD EPYC), summing to 13 min.", "r²SCAN single point, 4 runs (cell with vacuum): from 13 s (14 atoms, 234 k-points) to 51 s (36 atoms, 91 k-points) on 16 vCPUs (AMD EPYC), summing to 1.8 min.", "r²SCAN single point, 6 runs: from 9 s (2 atoms, 6,804 k-points) to 81 s (4 atoms, 3,276 k-points) on 4 vCPUs (AMD EPYC), summing to 3.6 min.", "Together these used 4.5 vCPU-hours.", "These runs were for 5 cuts of its faces together."]}}